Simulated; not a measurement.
{"material": "amorphous Zn₄₈In₃₈Sn₁₄ oxide", "family": "amorphous oxide semiconductors", "design": {"base": "Zn", "second": "Sn", "second_percent": 14, "third": "In", "third_percent": 38, "fourth": null, "fourth_percent": 0}, "nominal_atomic_percent": {"In": 16.31, "O": 57.08, "Sn": 6.01, "Zn": 20.6}, "method": "One cell of this glass, which learned potentials quenched from the melt and DFT then relaxed. One cell's values scatter about the glass's. Springs kept the hot anions from pairing. So fast a quench leaves more disorder than a real glass has, and the composition may really crystallise or unmix. VASP then calculated the cells in r²SCAN+rVV10 at one k-point, without spin. A cell counts as relaxed if no force is over 0.15 eV/Å. A learned potential proposes how the ions follow a strain or a field, and directions in which it slides are pinned. That can leave one cell's modulus a fifth too high. The moduli are Voigt's averages, an upper bound. Neighbours are counted within 1.32 times the cation's usual distance to its three nearest anions, and their means are over the cations. The mean bond length averages each kind of bond's median. The formation energy is from the elements' crystals and molecules, whose runs had their own cutoff and k-meshes, with no correction. The electrons' responses are plain r²SCAN's. The spectrum is of independent electrons on a finer mesh, with the empty bands raised by HSE06's shift. Tauc's line is fitted where α is 30,000 to 200,000 per cm, and no gap is given where it ends well below the cells' lowest transitions. The index is at 633 nm, from ε∞ in a finite field, with that spectrum's dispersion.", "check_against_measurements": {"summary": "Against measurements on dense films and bulk glasses of oxides and oxynitrides, this method's mean error, and its root-mean-square error in a change, were: density 1% low and 5% (45 cases); Young's modulus 18% low and 21% (29 cases); index 1% high and 3% (34 cases); dielectric constant κ 3% low and 37% (76 cases); Tauc gap 13% low and 23% (31 cases, and 1 with no value). Over amorphous materials of all sorts, they were 1% high and 2% for 50 bond lengths, and 1% high and 13% for 53 coordination numbers. No formation energy or thermal conductivity was compared.", "properties": {"density": {"bar": "met", "least_change_taken_as_resolved": "12%"}, "Young's modulus": {"bar": "missed, with an error in a change of 21% (23% among films), against a bar of 11% and 64% for predicting no change", "least_change_taken_as_resolved": "26%"}, "refractive index": {"bar": "missed, with an error in a change of 4.1% among films, against a bar of 3.5% and 19% for predicting no change", "least_change_taken_as_resolved": "7%"}, "dielectric constant κ": {"bar": "missed, with an error in a change of 37% (45% among films), against a bar of 15% and 90% for predicting no change", "least_change_taken_as_resolved": "57%"}, "mean bond length": {"bar": "missed, with an error in a change of 2.7% among films, against a bar of 2% and 22% for predicting no change", "least_change_taken_as_resolved": "4%"}, "mean coordination number": {"bar": "missed, with an error in a change of 13% (15% among films), against a bar of 10% and 69% for predicting no change", "least_change_taken_as_resolved": "17%"}}}, "atoms_in_the_cell": {"In": 16, "O": 57, "Sn": 6, "Zn": 21}, "density_g_per_cm3": 6.374, "youngs_modulus_gpa": 107.613, "mean_coordination": 4.953, "mean_bond_length_angstrom": 2.081, "formation_energy_ev_per_atom": -1.679, "bulk_modulus_gpa": 110.829, "shear_modulus_gpa": 40.209, "failures": [], "structure_from_the_learned_potential": {"cubic_cell_side_angstrom": 10.825, "positions_angstrom": {"In": [[9.052, 4.638, 4.346], [2.391, 9.197, 3.479], [1.742, 5.089, 4.894], [4.05, 3.173, 9.929], [2.949, 5.681, 1.894], [4.926, 8.319, 1.943], [6.675, 4.938, 7.286], [6.959, 2.131, 4.435], [7.916, 6.708, 2.058], [9.896, 3.398, 7.264], [5.725, 5.469, 4.382], [9.632, 6.206, 9.655], [2.037, 8.097, 10.453], [9.164, 2.003, 1.237], [3.52, 2.596, 3.449], [0.484, 1.758, 3.236]], "O": [[3.505, 5.131, 9.296], [0.709, 8.635, 4.44], [0.633, 1.917, 7.543], [0.601, 0.529, 4.908], [3.634, 9.359, 5.357], [9.242, 5.637, 0.765], [2.233, 1.779, 2.069], [1.043, 8.517, 1.516], [1.923, 6.766, 6.367], [8.389, 4.813, 8.455], [1.126, 5.814, 3.058], [8.342, 2.176, 8.249], [3.614, 7.891, 8.236], [2.633, 10.135, 10.164], [8.557, 8.079, 9.401], [10.585, 4.871, 5.806], [6.402, 8.697, 6.309], [9.956, 3.358, 2.696], [5.966, 9.416, 9.295], [10.004, 2.766, 10.361], [5.489, 2.212, 2.751], [0.161, 4.87, 8.532], [8.857, 8.767, 1.463], [4.649, 4.471, 0.725], [3.701, 10.086, 2.236], [3.674, 7.224, 0.526], [3.584, 1.676, 5.34], [5.418, 3.199, 8.212], [8.67, 2.86, 5.409], [3.855, 4.688, 3.596], [2.215, 2.171, 9.857], [10.764, 10.576, 9.772], [8.736, 9.553, 4.723], [5.894, 3.664, 5.571], [6.087, 6.295, 8.816], [10.27, 0.385, 2.035], [4.745, 1.253, 10.79], [6.454, 7.308, 0.653], [1.121, 9.845, 7.349], [3.561, 7.416, 3.322], [6.307, 0.765, 6.0], [7.95, 0.266, 10.684], [6.248, 7.433, 3.518], [0.493, 7.537, 9.244], [9.228, 10.45, 7.324], [1.534, 4.834, 0.573], [4.93, 6.374, 6.352], [9.908, 7.918, 6.645], [7.766, 1.049, 2.734], [6.231, 9.862, 1.381], [7.221, 4.77, 2.999], [1.578, 3.09, 4.373], [3.575, 0.517, 7.897], [9.291, 6.681, 3.624], [7.589, 5.826, 5.613], [7.237, 2.797, 0.54], [2.816, 4.237, 6.552]], "Sn": [[5.632, 7.973, 7.945], [3.298, 5.891, 7.536], [10.529, 9.789, 5.79], [6.333, 1.013, 1.19], [1.617, 0.548, 8.73], [7.458, 9.049, 10.757]], "Zn": [[8.22, 3.451, 9.797], [10.804, 4.813, 1.655], [8.476, 7.539, 5.305], [0.938, 3.681, 9.949], [10.105, 8.961, 8.491], [7.638, 10.19, 6.297], [8.714, 10.127, 2.893], [5.003, 8.085, 4.899], [4.379, 0.124, 6.131], [1.671, 1.881, 5.937], [0.096, 7.485, 2.949], [9.217, 0.731, 9.122], [2.462, 8.652, 6.736], [10.6, 9.774, 0.754], [4.471, 10.609, 9.432], [5.021, 6.086, 10.427], [6.136, 3.918, 1.719], [2.956, 0.49, 0.911], [4.284, 3.022, 6.55], [6.668, 1.894, 7.502], [0.129, 6.359, 7.125]]}}, "structure_relaxed_by_dft": {"cubic_cell_side_angstrom": 10.799, "positions_angstrom": {"In": [[9.032, 4.624, 4.322], [2.375, 9.188, 3.481], [1.748, 5.072, 4.877], [4.041, 3.161, 9.91], [2.937, 5.672, 1.882], [4.912, 8.311, 1.941], [6.659, 4.902, 7.28], [6.942, 2.11, 4.429], [7.894, 6.703, 2.051], [9.874, 3.393, 7.239], [5.708, 5.452, 4.386], [9.626, 6.198, 9.628], [2.047, 8.067, 10.421], [9.136, 1.986, 1.225], [3.509, 2.588, 3.434], [0.481, 1.753, 3.224]], "O": [[3.506, 5.114, 9.288], [0.711, 8.596, 4.448], [0.622, 1.904, 7.523], [0.631, 0.505, 4.879], [3.624, 9.324, 5.354], [9.201, 5.624, 0.754], [2.22, 1.794, 2.041], [1.062, 8.495, 1.525], [1.909, 6.739, 6.343], [8.385, 4.826, 8.435], [1.117, 5.788, 3.043], [8.319, 2.199, 8.219], [3.593, 7.864, 8.235], [2.645, 10.103, 10.136], [8.546, 8.064, 9.374], [10.562, 4.848, 5.774], [6.414, 8.637, 6.285], [9.923, 3.346, 2.679], [5.971, 9.405, 9.234], [9.976, 2.746, 10.321], [5.473, 2.206, 2.75], [0.177, 4.862, 8.492], [8.832, 8.744, 1.454], [4.612, 4.466, 0.747], [3.705, 10.087, 2.266], [3.68, 7.217, 0.527], [3.577, 1.658, 5.311], [5.411, 3.184, 8.211], [8.66, 2.836, 5.379], [3.835, 4.685, 3.604], [2.203, 2.172, 9.835], [10.753, 10.555, 9.754], [8.713, 9.533, 4.717], [5.879, 3.636, 5.56], [6.09, 6.27, 8.801], [10.247, 0.377, 2.031], [4.732, 1.26, 10.763], [6.441, 7.297, 0.641], [1.122, 9.828, 7.334], [3.545, 7.399, 3.314], [6.281, 0.747, 5.989], [7.936, 0.281, 10.651], [6.24, 7.414, 3.503], [0.497, 7.521, 9.223], [9.21, 10.452, 7.306], [1.513, 4.884, 0.537], [4.902, 6.347, 6.348], [9.863, 7.906, 6.639], [7.742, 1.031, 2.732], [6.19, 9.845, 1.337], [7.204, 4.767, 2.998], [1.569, 3.077, 4.363], [3.578, 0.559, 7.88], [9.259, 6.669, 3.621], [7.566, 5.795, 5.607], [7.213, 2.803, 0.54], [2.804, 4.198, 6.547]], "Sn": [[5.611, 7.936, 7.92], [3.261, 5.859, 7.53], [10.502, 9.768, 5.779], [6.312, 1.019, 1.194], [1.623, 0.547, 8.712], [7.446, 9.039, 10.716]], "Zn": [[8.186, 3.467, 9.778], [10.767, 4.805, 1.645], [8.42, 7.525, 5.299], [0.934, 3.681, 9.92], [10.091, 8.957, 8.479], [7.615, 10.156, 6.3], [8.705, 10.096, 2.893], [4.99, 8.063, 4.882], [4.363, 0.111, 6.115], [1.672, 1.874, 5.926], [0.093, 7.464, 2.952], [9.221, 0.767, 9.095], [2.442, 8.614, 6.722], [10.585, 9.739, 0.753], [4.478, 10.591, 9.409], [5.032, 6.071, 10.414], [6.117, 3.922, 1.721], [2.948, 0.487, 0.909], [4.275, 2.984, 6.546], [6.646, 1.864, 7.499], [0.097, 6.344, 7.08]]}}, "run_times": ["melt and quench on the learned potential PET-MAD-S 1.6 (with VASP's single points, to correct its pressure), 6 runs (98 to 100 atoms): 1,821 to 7,157 s each on 16 vCPUs (AMD EPYC, Intel Xeon).", "r²SCAN+rVV10 relaxation in VASP, 6 runs (98 to 100 atoms): 649 to 3,674 s each on 16 vCPUs (AMD EPYC, Intel Xeon).", "r²SCAN response to a field in VASP, 4 runs (98 to 100 atoms): 1,844 to 4,529 s each on 16 vCPUs (AMD EPYC, Intel Xeon).", "r²SCAN+rVV10 force constants in VASP, 4 runs (98 to 100 atoms): 1,630 to 2,107 s each on 16 vCPUs (AMD EPYC).", "r²SCAN+rVV10 elastic constants in VASP, 6 runs (98 to 100 atoms): 2,108 to 4,249 s each on 16 vCPUs (AMD EPYC, Intel Xeon).", "HSE06 levels in VASP, 4 runs (98 to 100 atoms): 296 to 439 s each on 16 vCPUs (AMD EPYC, Intel Xeon).", "r²SCAN optical spectrum in VASP, 4 runs (98 to 100 atoms): 1,187 to 1,717 s each on 16 vCPUs (AMD EPYC, Intel Xeon)."]}